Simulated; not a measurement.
{"formula": "Na2Ga2GeO6", "space_group": "C2/m", "property": "band gap", "method": {"name": "HSE06, without phonons or spin–orbit coupling, but for the values that name the coupling", "program": "dft", "known_error": "In our tests on crystals other than halides to which it gave 4 to 6 eV, HSE06 missed 14 measured band gaps by 0.4 eV on average, nearly always too narrow, and 28 edges of absorption by as much, either way."}, "notes": ["Coordinates of k are in the reciprocal axes of the conventional cell."], "values": {"band_gap_eV": 5.15, "gap_type": "indirect", "valence_top_at": "zone-boundary point k = (0, 1, 0)", "conduction_bottom_at": "Γ", "least_direct_gap_eV": 5.45, "least_direct_gap_at": "Γ", "band_gap_with_spin_orbit_eV": 5.15}, "structure": {"cell": {"a": 5.074, "b": 8.725, "c": 5.719, "beta": 107.57}, "sites": [["Na", "4g", 0, 0.1696, 0], ["Ga", "4h", 0, 0.3344, 0.5], ["Ge", "2c", 0, 0, 0.5], ["O", "4i", 0.254, 0, 0.3145], ["O", "8j", 0.222, 0.1626, 0.6887]], "relaxed_in": "r²SCAN", "starting_structure": "a calculated one from the Alexandria database"}, "ground_state": {"method": "r²SCAN", "program": "dft", "energy_above_hull_meV_per_atom": 12, "band_gap_eV": 4.07, "magnetic_order": "none"}, "notes_on_the_results": {"notes": ["Spin–orbit coupling doesn't change the gap in r²SCAN on this structure, and so is taken not to change HSE06's."]}, "run_times": {"this_property": ["HSE06 single point with band energies (11 atoms, 45 k-points, bands at 7 k-points): 12 s on 16 vCPUs (Intel Xeon).", "r²SCAN+SOC single point with band energies (11 atoms, 84 k-points, with a search for the band edges over many further k-points): 15 s on 16 vCPUs (Intel Xeon).", "Together these used 7.2 vCPU-minutes.", "Of these, the runs added for a study of the band edges with spin–orbit coupling (methods run: r²SCAN+SOC) used 4.0 vCPU-minutes.", "A calculation may also rest on runs that weren't added for it."]}}